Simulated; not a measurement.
{"formula": "RbAg2SbS4", "space_group": "P3_221", "property": "the gap in a hybrid made for molecules, with unscreened exchange at long range", "method": {"name": "a long-range corrected hybrid, starting from the crystal as relaxed in r²SCAN+rVV10", "program": "dft", "settings": {"hybrid": "CAM-B3LYP"}, "run_in": "CAM-B3LYP", "as_run": ["The DFT code calculated the crystal as relaxed in r²SCAN+rVV10, with no atom moved, in CAM-B3LYP, which has 19% exact exchange at short range and 65% at long range, with parameters fitted to molecules."], "in_general": "CAM-B3LYP (Yanai et al., 2004) and LC-ωPBE (Vydrov and Scuseria, 2006) lack a crystal's screening. Spin–orbit coupling and zero-point motion are left out. Allowing for those, in our tests CAM-B3LYP's gaps were 1 to 3 eV too wide in semiconductors and main-group oxides, and LC-ωPBE's 4 to 5, reaching 5 and 7 with partly filled d shells. CAM-B3LYP was within about 1 eV in alkali halides and alkaline-earth fluorides. The DFT code gives the levels and the moments. Our own scripts find the band edges, taking levels between the k-mesh's points from a like hybrid of shorter range."}, "notes": ["The DFT code calculated the crystal as relaxed in r²SCAN+rVV10, with no atom moved, in CAM-B3LYP, which has 19% exact exchange at short range and 65% at long range, with parameters fitted to molecules."], "structure": {"cell": {"a": 6.617, "c": 16.616}, "sites": [["Rb", "3a", 0.4462, 0, "2/3"], ["Ag", "6c", 0.0952, 0.3912, 0.5719], ["Sb", "3b", 0.2795, 0, "1/6"], ["S", "6c", 0.0189, 0.4969, 0.948], ["S", "6c", 0.0948, 0.7605, 0.5071]], "relaxed_in": "r²SCAN+rVV10", "starting_structure": "a measured one from the Crystallography Open Database"}, "values": {"band_gap_by_CAM-B3LYP_in_eV": 4.38}, "notes_on_the_results": {"notes": ["Band gap (CAM-B3LYP): 4.38 eV, indirect, from A to Γ. At their nearest, the two edges' k-points lie 0.19 Å⁻¹ apart. The least direct gap is 4.51 eV, at a point near k = (0, 0, 0.09). r²SCAN+rVV10's own gap is 1.03 eV, and its least direct gap is 1.15 eV. Here k is in the reciprocal axes of the conventional cell."]}, "run_times": {"this_calculation": ["CAM-B3LYP single point (24 atoms, 36 k-points): 1.8 min on 32 vCPUs (AMD EPYC).", "The DFT code, double-range-separated hybrid single point with band energies (24 atoms, 36 k-points, bands at 4 k-points): 2.1 min on 32 vCPUs (AMD EPYC).", "Together these used 2.0 vCPU-hours."]}}